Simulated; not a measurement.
{"formula": "Rh3PtSn", "space_group": "P-1", "property": "Mössbauer parameters", "of": {"nucleus": "119Sn"}, "method": {"name": "r²SCAN", "program": "dft", "known_error": "In our tests its isomer shifts missed 27 measured ones by 0.12 mm/s on average, and its splittings were typically a quarter off, and too large for tin(II)."}, "notes": ["The parameters are for atoms at rest. Velocities are for the γ ray of 23.87 keV. The splitting has the sign of eQVzz, for the excited level's tabulated quadrupole moment Q of −132 mb (Stone, IAEA, INDC(NDS)-0833, 2021).", "The hyperfine field rests on the calculated magnetic order, leaves out its orbital and dipolar parts, and isn't given as a value. At Sb in Pd₂MnSb it was 15% too large (Phys. Rev. C 13, OSTI 7362589).", "The isomer shift is against CaSnO₃ or SnO₂, from the density at the nucleus by a straight line that is fitted to the measured shifts of 27 sites. How well it ranks similar crystals hasn't been tested.", "Spin–orbit coupling is left out, which can move the gradients at and beside Pt and Sn. In our tests it moved some heavy elements' by next to nothing, and Bi's in Bi₂Se₃ by over half.", "The gradients are those of the magnetic state, whose order, uneven filling of the orbitals or slight distortion can give a site a gradient or an asymmetry that the structure's symmetry forbids.", "Where the asymmetry is near 1, the signs and Vzz's axis say little.", "The remaining notes are on the crystal's structure and ground state.", "The magnetic orders were compared without spin–orbit coupling, which is strong on Rh, and can change which is lowest.", "r²SCAN can give a metal moments that are too large, or that the real one lacks, and can choose the wrong order."], "structure": {"cell": {"a": 4.724, "b": 5.513, "c": 6.354, "alpha": 76.38, "beta": 74.41, "gamma": 75.93}, "sites": [["Rh", "1a", 0, 0, 0], ["Rh", "1c", 0, 0.5, 0], ["Rh", "2i", 0.2016, 0.2922, 0.601], ["Rh", "2i", 0.404, 0.1135, 0.1958], ["Pt", "2i", 0.1895, 0.8053, 0.6158], ["Sn", "2i", 0.3899, 0.6155, 0.2155]], "relaxed_in": "r²SCAN", "starting_structure": "a calculated one from the Alexandria database"}, "values": {"sites": {"Sn": {"isomer_shift_mm_per_s": 1.35, "quadrupole_splitting_mm_per_s": 0.59, "Vzz_1e21_V_per_m2": 6.24, "asymmetry": 0.98, "contact_hyperfine_field_T": null}}}, "ground_state": {"method": "r²SCAN", "program": "dft", "energy_above_hull_meV_per_atom": 56, "magnetic_order": "ferromagnetic"}, "notes_on_the_results": {"notes": ["At Sn the asymmetry is so near 1 that the quadrupole splitting and Vzz have no sign.", "At Sn the calculation gives a contact hyperfine field of +8.7 T, counted as positive along the crystal's net spin moment.", "By Löwdin's projections, Sn's valence shell holds 1.30 s and 2.68 p electrons, of which the p orbital along the axis of Vzz holds 0.85 electrons, and the two across it 0.92 each on average. These counts move charge from anions to cations, so they compare only between sites with like neighbours, and to about 0.03 electron. In our tests an imbalance of under 0.2 electron followed the gradient poorly. In a few test crystals an s electron was worth about +3.6 mm/s of shift, and a p electron −0.4."]}, "run_times": {"this_property": ["r²SCAN single point with electric field gradients, 2 runs (10 atoms, spin-polarised): 1.8 min (1,260 k-points) and 4.9 min (2,574 k-points) on 16 vCPUs.", "r²SCAN single point (10 atoms, 616 k-points, spin-polarised): 70 s on 16 vCPUs (AMD EPYC).", "Together these used 2.1 vCPU-hours."]}}